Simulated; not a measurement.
{"series": "N as an interstitial at the grain boundaries of RhAl (CsCl type)", "what_changes": "the boundary", "about": "These values are gathered from the members' own records, and the series may have further members that aren't given here. A pair of members is compared in the methods that have both. The methods disagree on it if two put it in opposite orders, each by more than any stated margin, and it's otherwise too close to tell if one is within that margin. Signs are counted likewise. A percentage is null where the mean size is within the margin. Agreement between methods doesn't show that they're right.", "quantities": [{"quantity": "segregation energy, in eV: the guest's lowest form at the boundary less its lowest in the bulk, so negative where it's bound", "methods_and_checks": ["r²SCAN relaxations, from a learned potential's search, with the other methods as single points on those structures, scaled to their own lattices. They're at 0 K, with one guest in a small periodic cell. A guest is kept to its named sort of site, in the bulk too, though it may prefer another. In our tests on 6 cases in conducting compounds, twice the area moved the lowest segregation energy by 0.03 eV on average (3% of the mean size, and at most 0.05 eV), and the change in the work of separation by 0.02 eV on average (2% of the mean size, and at most 0.03 eV). Harder searches on other potentials found a form over 0.05 eV lower, in the bulk or at the boundary, in 1 of 20 random cases, and on the faces in 1 of 20. The wider cells were of NiAl, RuAl and TiN, the searches were in those, ZrN and TaN, and neither had a silicide or an antisite. An added guest in a conducting compound has many forms. Too few measurements could be compared to pass or fail our segregation energies in conducting compounds. Against the only one, a loosely measured free energy in NiAl, r²SCAN bound the guest too strongly, by 438% of the measured size."], "members": [{"member": "Σ3 (112)[1-10] symmetric tilt boundary", "r²SCAN": -2.07, "PBEsol": -1.99, "RPBE": -1.83}, {"member": "Σ5 (310)[001] symmetric tilt boundary", "r²SCAN": -2.75, "PBEsol": -2.61, "RPBE": -2.44}, {"member": "Σ3 (111)[1-10] symmetric tilt boundary", "r²SCAN": -1.28, "PBEsol": -1.26, "RPBE": -1.06}], "agreement": {"margin": 0.05, "all methods": {"on_each_member's_sign": {"agree": 3, "disagree": 0}, "on_each_pair's_order": {"agree": 3, "disagree": 0}}, "PBEsol against r²SCAN": {"on_each_member's_sign": {"agree": 3, "disagree": 0}, "on_each_pair's_order": {"agree": 3, "disagree": 0}, "mean_difference": 0.08, "mean_absolute_difference_as_percent_of_the_mean_size": 3.9, "mean_absolute_difference_in_changes_between_members_as_percent_of_their_mean_size": 8.2}, "RPBE against r²SCAN": {"on_each_member's_sign": {"agree": 3, "disagree": 0}, "on_each_pair's_order": {"agree": 3, "disagree": 0}, "mean_difference": 0.257, "mean_absolute_difference_as_percent_of_the_mean_size": 12.6, "mean_absolute_difference_in_changes_between_members_as_percent_of_their_mean_size": 6.1}}}, {"quantity": "change in the ideal work of separation, in eV for each guest, when the boundary is parted into two free faces, with the guest in its lowest form on or just under either face", "methods_and_checks": ["r²SCAN relaxations, from a learned potential's search, with the other methods as single points on those structures, scaled to their own lattices. They're at 0 K, with one guest in a small periodic cell. A guest is kept to its named sort of site, in the bulk too, though it may prefer another. In our tests on 6 cases in conducting compounds, twice the area moved the lowest segregation energy by 0.03 eV on average (3% of the mean size, and at most 0.05 eV), and the change in the work of separation by 0.02 eV on average (2% of the mean size, and at most 0.03 eV). Harder searches on other potentials found a form over 0.05 eV lower, in the bulk or at the boundary, in 1 of 20 random cases, and on the faces in 1 of 20. The wider cells were of NiAl, RuAl and TiN, the searches were in those, ZrN and TaN, and neither had a silicide or an antisite. An added guest in a conducting compound has many forms. Too few measurements could be compared to pass or fail our changes to cohesion in conducting compounds. r²SCAN had the right sign for 0 of 2 guests that mechanical tests find to strengthen NiAl's boundaries, or for 2 of 2 with the guest left where the cut finds it. No other compound was checked."], "members": [{"member": "Σ3 (112)[1-10] symmetric tilt boundary", "r²SCAN": -0.58, "PBEsol": -0.56, "RPBE": -0.65}, {"member": "Σ5 (310)[001] symmetric tilt boundary", "r²SCAN": -0.4, "PBEsol": -0.3, "RPBE": -0.46}, {"member": "Σ3 (111)[1-10] symmetric tilt boundary", "note": "So its faces are metastable, and the value of a guest that disturbs them is unsure by up to about 0.3 eV. ", "r²SCAN": -1.55, "PBEsol": -1.46, "RPBE": -1.62}], "agreement": {"margin": 0.05, "all methods": {"on_each_member's_sign": {"agree": 3, "disagree": 0}, "on_each_pair's_order": {"agree": 3, "disagree": 0}}, "PBEsol against r²SCAN": {"on_each_member's_sign": {"agree": 3, "disagree": 0}, "on_each_pair's_order": {"agree": 3, "disagree": 0}, "mean_difference": 0.07, "mean_absolute_difference_as_percent_of_the_mean_size": 8.3, "mean_absolute_difference_in_changes_between_members_as_percent_of_their_mean_size": 7.0}, "RPBE against r²SCAN": {"on_each_member's_sign": {"agree": 3, "disagree": 0}, "on_each_pair's_order": {"agree": 3, "disagree": 0}, "mean_difference": -0.0667, "mean_absolute_difference_as_percent_of_the_mean_size": 7.9, "mean_absolute_difference_in_changes_between_members_as_percent_of_their_mean_size": 0.9}}}]}